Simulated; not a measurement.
{"formula": "Er6CoBr10", "space_group": "P-1", "property": "lattice thermal conductivity", "of": {"temperature_K": 600}, "method": {"name": "the phonons' Boltzmann equation with three-phonon, four-phonon and isotope scattering but none by spins, and wave-like tunnelling between branches, on forces from r²SCAN+rVV10", "program": "Our DFT code, phono3py 4.13 and FourPhonon 1.3, with our own scripts for the force constants", "known_error": "In our test of r²SCAN near 300 K on 7 crystals with such strongly damped phonons, it was typically a factor of 1.4 from the measured value, and mostly too low. None of those was a metal or a magnet, or held hydrogen."}, "notes": ["The crystal is taken as perfectly ordered, and any mixing of its elements on one kind of site, as in a solid solution, would usually lower the conductivity, and greatly if their masses differ widely.", "The conductivity is a mean over directions, for the perfect lattice as it is at 0 K, whether or not that survives to this temperature.", "The force constants were fitted to the forces in 142 randomly displaced supercells, without the long-range forces of Born charges, for which the crystal's gap in r²SCAN+rVV10 is too narrow.", "The forces are those of the ferromagnetic state that was calculated, at 0 K. Heat that the spins carry is left out, and so is their scattering of phonons. That scattering would lower the lattice's part, above all where the spins are disordered. In our test at 300 K, MnF₂, MnO and MnTe, and NiO and Fe₂O₃ with a U, came out at 0.7 to 1.4 times their measured conductivities, but Cr₂O₃ at 3.4 times.", "The strongest bonds set the cubic forces' share, which says little of a loosely held atom.", "The carriers' medians are weighted by the heat that each mode carries, and that of the free path needn't be the product of the other two. These medians follow whichever modes still carry the heat, so more scattering can raise them.", "Branches are counted from the lowest at each wavevector.", "The phonons' mesh has 441 wavevectors, and a listed mode's share of the heat is that of all its equivalent wavevectors together. The modes nearest Γ also stand for the longer waves that the mesh misses, so their shares, and those of the lowest frequencies, depend on the mesh. The four-phonon rates are sampled at random, so the lifetime and share of a mode that is scattered mostly that way can be far off.", "Tunnelling between branches is in the conductivity, and is left out of the shares of the heat and of the medians.", "The 4f levels of Er, which scatter phonons and hold heat in a real crystal, are left out.", "An element's sites are numbered in the order in which the structure lists them.", "The heat capacity and the diffusivity too are the vibrations' alone.", "Wavevectors q are in the reciprocal axes of the conventional cell.", "Our tests of these vibrations against measurement had no crystal with a partly filled 4f shell in the core.", "The remaining notes are on the crystal's structure and ground state.", "Er is calculated as trivalent, with its 4f electrons held in the core, so their moment and levels are left out. Its PAW file is pslibrary's, regenerated with an added f projector that was set by agreement with VASP.", "r²SCAN+rVV10 can choose the wrong magnetic order, or give one to a crystal that really has none."], "caution": "Some of these results are doubtful; see the notes after them.", "structure": {"cell": {"a": 7.11, "b": 8.77, "c": 8.919, "alpha": 108.28, "beta": 97.33, "gamma": 105.54}, "sites": [["Er", "2i", 0.0289, 0.7131, 0.9134], ["Er", "2i", 0.1201, 0.0433, 0.7517], ["Er", "2i", 0.3629, 0.1362, 0.1775], ["Co", "1a", 0, 0, 0], ["Br", "2i", 0.088, 0.3739, 0.8204], ["Br", "2i", 0.2064, 0.7325, 0.6442], ["Br", "2i", 0.2656, 0.0899, 0.4661], ["Br", "2i", 0.3597, 0.4648, 0.2771], ["Br", "2i", 0.4499, 0.8141, 0.0893]], "relaxed_in": "r²SCAN+rVV10", "starting_structure": "a calculated one from the Materials Project"}, "values": {"conductivity_W_per_m_K": 0.48, "conductivity_by_axis_W_per_m_K": {"a": 0.6, "b": 0.48, "c": 0.46}, "principal_conductivities_W_per_m_K": [0.34, 0.49, 0.61], "isotopically_pure_conductivity_W_per_m_K": 0.48, "conductivity_in_100_nm_grains_W_per_m_K": 0.42, "conductivity_by_axis_within_one_100_nm_grain_W_per_m_K": {"a": 0.52, "b": 0.42, "c": 0.4}, "frequency_below_which_heat_is_carried_in_100_nm_grains_cm-1": {"50%": 25, "90%": 74}, "percent_of_heat_by_the_lowest_three_branches_in_100_nm_grains": 81, "lattice_thermal_diffusivity_mm2_per_s": 0.34, "isochoric_heat_capacity_MJ_per_m3_K": 1.41, "heat_carriers": {"median_free_path_nm": 13, "median_speed_km_per_s": 1.5, "median_lifetime_ps": 7.5, "percent_of_heat_capacity_that_carries_half_the_heat": 0.64}, "frequency_below_which_heat_is_carried_cm-1": {"50%": 23, "90%": 62}, "percent_of_heat_by_frequency_cm-1": {"0 to 20": 36, "20 to 40": 49, "40 to 60": 5, "60 to 80": 3, "80 to 100": 2, "100 to 120": 1, "over 120": 4}, "percent_of_heat_by_branch": {"1": 28, "2": 30, "3": 27, "4": 2, "5": 1, "6": 1, "7 to 51": 12}, "modes_that_carry_the_most_heat": [{"branch": 3, "at": "q = (0, 1/7, −1/7)", "equivalent_wavevectors": 2, "frequency_cm-1": 21, "speed_km_per_s": 2.9, "lifetime_ps": 13, "percent_of_heat": 2.1}, {"branch": 3, "at": "q = (0, 0, 1/7)", "equivalent_wavevectors": 2, "frequency_cm-1": 17, "speed_km_per_s": 3.0, "lifetime_ps": 12, "percent_of_heat": 2.0}, {"branch": 2, "at": "q = (1/9, 0, 0)", "equivalent_wavevectors": 2, "frequency_cm-1": 8, "speed_km_per_s": 1.5, "lifetime_ps": 53, "percent_of_heat": 2.0}, {"branch": 3, "at": "q = (1/9, 0, 0)", "equivalent_wavevectors": 2, "frequency_cm-1": 16, "speed_km_per_s": 2.8, "lifetime_ps": 13, "percent_of_heat": 1.9}, {"branch": 3, "at": "q = (1/9, −1/7, 1/7)", "equivalent_wavevectors": 2, "frequency_cm-1": 22, "speed_km_per_s": 2.7, "lifetime_ps": 15, "percent_of_heat": 1.8}, {"branch": 1, "at": "q = (1/9, 0, 0)", "equivalent_wavevectors": 2, "frequency_cm-1": 8, "speed_km_per_s": 1.5, "lifetime_ps": 42, "percent_of_heat": 1.6}, {"branch": 3, "at": "q = (1/9, −1/7, 0)", "equivalent_wavevectors": 2, "frequency_cm-1": 20, "speed_km_per_s": 2.9, "lifetime_ps": 10, "percent_of_heat": 1.6}, {"branch": 2, "at": "q = (0, 1/7, 0)", "equivalent_wavevectors": 2, "frequency_cm-1": 9, "speed_km_per_s": 1.5, "lifetime_ps": 38, "percent_of_heat": 1.6}], "heat_capacity_weighted_anharmonic_linewidth_percent_of_frequency": 5.5, "that_linewidth_without_four_phonon_scattering_percent": 3.3, "cubic_forces_at_classical_thermal_displacements_percent_of_harmonic": 28, "four_phonon_percent_of_heat_carrying_phonons_scattering": 16, "tunnelling_percent_of_conductivity": 24}, "ground_state": {"method": "r²SCAN+rVV10", "program": "our DFT code", "energy_above_hull_meV_per_atom": 0, "magnetic_order_without_4f_moments": "ferromagnetic", "kind_of_order_is_decided_in_this_method": false}, "notes_on_the_results": {"notes": ["The direction of the lowest principal value lies 33° from the normal to a and c.", "The conductivity would be 17% higher without four-phonon scattering, and unchanged in the relaxation-time approximation.", "Our own correction for the longest sound waves, which phono3py's mesh samples poorly, gives 11% of the conductivity.", "The grains' walls are taken to scatter every phonon. The conductivity in grains includes 0.12 W/(m K) of tunnelling, which was calculated again with the walls' scattering added to the modes' widths. The values by axis within one grain include tunnelling.", "Tunnelling isn't calculated again for the mean values without four-phonon scattering and with one isotope of each element, but is held at 0.12 W/(m K).", "By the fitted force constants, the lowest optical mode at Γ is 44 cm⁻¹, with 95% of its kinetic energy on Br (35% on Br1 and 34% on Br4); and the lowest mode of the waves that double the cell, at q = (0, 0, 1/2), is 20 cm⁻¹, with 60% of its kinetic energy on Er (21% on Er1 and 20% on Er3) and 37% on Br. Under 40 cm⁻¹ the fit can be off by tens of cm⁻¹, and can hide a weak instability. A mode can be low because its atoms are heavy, so these shares needn't show which atom is held most loosely.", "At 600 K its phonons are strongly damped. Heat then also shifts their frequencies, which is left out, and can change the value by a third or more.", "A separate calculation of its harmonic spectrum, by frozen waves, found no imaginary mode at its own wavevectors.", "The remaining notes are on the crystal's structure and ground state.", "The magnetic order is undecided, since the lowest states are too close to rank with confidence.", "The gap depends on the order: in r²SCAN+rVV10 and on the same k-points, another state, with opposed spins and no net moment, has a gap that is 0.11 eV wider.", "In r²SCAN+rVV10, a gap as narrow as this crystal's is often half the real one, or less."]}, "run_times": {"this_property": ["Drawing of randomly displaced supercells: 2 s on 4 vCPUs (AMD EPYC).", "Our DFT code, r²SCAN+rVV10 single point, 146 runs (spin-polarised): from 64 s (51 atoms, 18 k-points) to 22 min (85 atoms, 16 k-points) on 16 vCPUs, summing to 14 h.", "phono3py and FourPhonon, phonon Boltzmann transport with three-phonon scattering and randomly sampled four-phonon processes, after a fit of force constants to given forces (17 atoms, 441 three-phonon q-points): 16 min on 16 vCPUs (AMD EPYC).", "Together these used 225 vCPU-hours."]}}